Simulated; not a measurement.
{"formula": "Y4NiAg", "space_group": "F-43m", "property": "plasma frequency and Fermi velocity", "method": {"name": "r²SCAN", "program": "The DFT code and BoltzTraP2 26.3.1", "known_error": "In our tests on 28 metals, its plasma frequencies missed the measured ones by 13% in the median and were mostly too high, most of all in the magnets Fe and FeSn, at 1.7 and 2.6 times the measured."}, "notes": ["BoltzTraP2 interpolated the bands from 249 irreducible k-points. The sums over the Fermi surface are at 300 K, without spin–orbit coupling. The plasma frequency is Drude's, unscreened. All electrons are taken to have one mean free path λ, which isn't calculated. Correlations that make electrons heavier are left out."], "values": {"plasma_frequency_eV": 1.0, "rms_fermi_velocity_1e5_m_per_s": 1.05, "resistivity_times_mean_free_path_1e-16_ohm_m2": 57.4}, "structure": {"cell": {"a": 13.388}, "sites": [["Y", "16e", 0.1008, 0.1008, 0.1008], ["Y", "24f", 0.3138, 0, 0], ["Y", "24g", 0.5609, 0.25, 0.25], ["Ni", "16e", 0.893, 0.893, 0.893], ["Ag", "16e", 0.3309, 0.3309, 0.3309]], "relaxed_in": "r²SCAN", "starting_structure": "a calculated one from the Alexandria database"}, "ground_state": {"method": "r²SCAN", "program": "dft", "energy_above_hull_meV_per_atom": 0, "magnetic_order": "none"}, "notes_on_the_results": {"notes": ["On their own k-mesh, these sums have 0.86 states per eV and atom at the Fermi level."]}, "run_times": {"this_property": ["r²SCAN single point with band energies, 4 runs (24 atoms, 5×5×5 k-mesh): from 51 s (bands at 10 k-points) to 3.7 min (bands at 45 k-points) on 4 vCPUs, summing to 7.9 min.", "r²SCAN single point with band energies, 5 runs (24 atoms, 5×5×5 k-mesh): from 7 s (bands at 249 k-points) to 10 s (bands at 320 k-points) on one H100 GPU, summing to 44 s.", "BoltzTraP2, band interpolation and Boltzmann transport, 5 runs (24 atoms, 13 bands): from 3 s (10 irreducible k-points) to 8 s (249 irreducible k-points) on 4 vCPUs (Intel Xeon), summing to 22 s.", "Together these used 33 vCPU-minutes and 44 s of an H100."]}}